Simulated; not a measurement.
{"formula": "Na2Te", "space_group": "Fm-3m", "property": "relaxed structure and ground state", "method": {"name": "PBE+D3", "program": "dft", "in_general": "The crystal is relaxed with density functional theory in a plane-wave PAW code, using PBE+D3, with spin. That is PBE, a GGA functional, with the D3(BJ) correction for dispersion forces. DFT starts from a learned potential's guess (PET-MAD or PET-OMat) where that lies near the starting structure, and from the starting structure too where the guess goes far. A few collinear magnetic orders are tried wherever a moment survives, and the relaxation keeps the starting symmetry unless such an order lowers it. All this is at 0 K, for perfectly ordered crystals, without zero-point energy, spin–orbit coupling or a Hubbard U.", "caveats": ["Spin–orbit coupling, which is left out, may narrow this gap. In our tests on 257 tellurides, pooled over methods from PBE and r²SCAN to hybrids and G₀W₀, it took 0.2 eV off the gap in the median, and up to 0.6."]}, "values": {"volume_Å3_per_atom": 30.76, "density_g_per_cm3": 3.12, "formation_energy_eV_per_atom": -0.927, "band_gap_eV": 2.21, "least_direct_gap_eV": 2.21, "magnetic_order": "none"}, "structure": {"cell": {"a": 7.173}, "sites": [["Na", "8c", 0.25, 0.25, 0.25], ["Te", "4a", 0, 0, 0]], "relaxed_in": "PBE+D3", "starting_structure": "a measured one from the Crystallography Open Database", "before_relaxation": {"space_group": "Fm-3m", "cell": {"a": 7.331}, "sites": [["Na", "8c", 0.25, 0.25, 0.25], ["Te", "4a", 0, 0, 0]]}}, "measured": ["Measured at an unlisted temperature: a = 7.331 Å (Klemm et al., Zeitschrift für anorganische und allgemeine Chemie 241, 281, 1939; COD 1538741). Cells that old were often given in kX units, and so may be 0.2% too short. The relaxed volume is 6.3% smaller."], "notes_on_the_results": {"notes": ["Relaxed Na₂Te: space group Fm-3m, 3 atoms in the primitive cell, 30.76 Å³ per atom, 3.12 g/cm³", "Neighbours: Na has 4 Te at 3.11 Å [NaTe₄ tetrahedron]. Te has 8 Na at 3.11 Å [TeNa₈ cube]. The shortest Na–Na distance is 3.59 Å.", "Formation energy: −0.927 eV per atom, from bcc Na (space group Im-3m) and trigonal Te (space group P3_121).", "Magnetism: no moments survive from a start with parallel spins.", "Band gap (PBE+D3): 2.21 eV, direct, at Γ. Spin–orbit coupling, which is left out, may narrow this gap. In our tests on 257 tellurides, pooled over methods from PBE and r²SCAN to hybrids and G₀W₀, it took 0.2 eV off the gap in the median, and up to 0.6."]}, "run_times": {"this_calculation": ["The learned potential PET-MAD, first guess at the structure, which DFT may not use (3 atoms): 10 s on 4 vCPUs (AMD EPYC).", "PBE+D3 single point, 2 runs (3 atoms): 1 s (432 k-points) and 3 s (5×5×5 k-mesh, spin-polarised) on 4 vCPUs (AMD EPYC).", "PBE+D3 relaxation (3 atoms, 5×5×5 k-mesh, 4 steps): 4 s on 4 vCPUs (AMD EPYC).", "PBE+D3 single point with band energies, 2 runs (3 atoms, 5×5×5 k-mesh): 1 s (bands at 29 k-points) and 1 s (bands at 2 k-points) on 4 vCPUs (AMD EPYC).", "s-dftd3, D3 dispersion energies at several volumes (3 atoms): 1 s on 4 vCPUs (AMD EPYC).", "Together these used 84 vCPU-seconds."]}}